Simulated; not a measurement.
{"formula": "Sr2CoZrO6", "space_group": "Fm-3m", "property": "relaxed structure and formation energy", "method": {"name": "r²SCAN+U (U = 2.3 eV on Co)", "program": "dft", "known_error": "On oxides and halides with a U in our tests, it missed measured formation enthalpies by 0.03 eV per atom and volumes by 1% on average. Its competing phases and elements may have used any of our builds. Put on one zero, their energies agreed within 0.13 meV per atom in nine of ten, but about one magnetic run in fifty ended in another state."}, "notes": ["A learned potential took the relaxation's first steps, and DFT finished it. No distortion of lower symmetry was looked for, except any that an order of spins or orbitals brings, so the crystal may be unstable against one.", "The hull is built from a list of measured and predicted phases of these elements, in the same method. Most of those were relaxed by a learned potential and then loosely by DFT, which in a few left the potential's cell as it was.", "The energies of the metals with a U, and of O₂, F₂ and Cl₂, each have a shift that is fitted to measured formation enthalpies.", "Our list of phases has no other structure of this formula, so none was compared.", "The relaxed crystal is itself among the listed phases, one from the Materials Project.", "Its gap is called direct or indirect in the zone of the magnetic cell, which is twice as large as the crystal's primitive cell and folds its bands.", "In our tests on oxides, the gap in r²SCAN with a U missed measured ones by 0.5 eV on average, and was about as often too wide as too narrow.", "r²SCAN+U can choose the wrong magnetic order, or give one to a crystal that really has none."], "caution": "Some of these results are doubtful; see the notes after them.", "values": {"formation_energy_eV_per_atom": -2.781, "energy_above_hull_meV_per_atom": 33, "band_gap_eV": 1.35, "gap_is_direct": true, "least_direct_gap_eV": 1.35, "density_g_per_cm3": 5.76, "volume_Å3_per_atom": 12.16, "magnetic_order": "antiferromagnetic", "kind_of_order_is_decided_in_this_method": true, "net_moment_μB_per_formula_unit": 0.0, "dimensions_of_bonding": 3, "is_polar": false, "nearest_neighbours_Å": {"Co–O": 1.87, "Zr–O": 2.06, "Sr–O": 2.78}, "neighbours": {"Sr": "12 O at 2.78 Å [SrO₁₂ cuboctahedron]", "Co": "6 O at 1.87 Å [CoO₆ octahedron]", "Zr": "6 O at 2.06 Å [ZrO₆ octahedron]", "O": "1 Co at 1.87 Å, 1 Zr at 2.06 Å (Co–O–Zr 180°) and 4 Sr at 2.78 Å"}, "shortest_distances_of_other_pairs_Å": {"Sr–Co": 3.4, "Sr–Zr": 3.4, "Sr–Sr": 3.93, "Co–Zr": 3.93}, "lowest_mixture_of_other_formulas": [{"formula": "SrZrO3", "space_group": "Pnma", "share_of_atoms": 0.5, "formation_energy_eV_per_atom": -3.681, "structure_is_from": "the Materials Project"}, {"formula": "Sr6Co5O15", "space_group": "R3", "share_of_atoms": 0.236, "formation_energy_eV_per_atom": -2.112, "structure_is_from": "the Materials Project"}, {"formula": "SrCo3O6", "space_group": "C2", "share_of_atoms": 0.182, "formation_energy_eV_per_atom": -1.619, "structure_is_by_analogy": true}, {"formula": "SrO2", "space_group": "C2/c", "share_of_atoms": 0.082, "formation_energy_eV_per_atom": -2.196, "structure_is_from": "OQMD"}], "energy_above_that_mixture_meV_per_atom": 33}, "structure": {"cell": {"a": 7.863}, "sites": [["Sr", "8c", 0.25, 0.25, 0.25], ["Co", "4a", 0, 0, 0], ["Zr", "4b", 0.5, 0.5, 0.5], ["O", "24e", 0.2381, 0, 0]], "relaxed_in": "r²SCAN+U (U = 2.3 eV on Co)", "before_relaxation": {"source": "a calculated one from the Alexandria database", "space_group": "Fm-3m", "cell": {"a": 7.948}, "sites": [["Sr", "8c", 0.25, 0.25, 0.25], ["Co", "4a", 0, 0, 0], ["Zr", "4b", 0.5, 0.5, 0.5], ["O", "24e", 0.2379, 0, 0]]}}, "notes_on_the_results": {"notes": ["Through its 12 O, Sr shares faces with 6 Sr, 4 Co and 4 Zr, and corners with 12 Sr. Through its 6 O, Co shares faces with 8 Sr, and corners with 6 Zr. Through its 6 O, Zr shares faces with 8 Sr, and corners with 6 Co.", "The formation energy is relative to fcc Sr (ferromagnetic in r²SCAN, unlike the real metal; the moments lower that metal by about 8 meV per Sr atom), Co's fitted energy, ω-Zr (not its usual form) and O₂'s fitted energy.", "The SrO₂ in the mixture lies 9 meV per atom below a measured form, which is in space group I4/mmm (COD 1010114).", "Occupations of the d shells' natural orbitals, out of 1 for each spin, with U = 2.3 eV on Co: Co, majority 1.00, 0.99 × 2, 0.52 × 2 and minority 0.99 × 2, 0.41 × 2, 0.20.", "The electrons with a U may settle in several states, and this is the lowest that a search found in this cell. The orbitals with a U have less symmetry than the starting structure, and the atoms were free to follow."]}, "run_times": {"relaxation_and_ground_state": ["The learned potential PET-OMat, first guess at the structure, which DFT may not use (10 atoms): 14 s on 4 vCPUs (AMD EPYC).", "r²SCAN+U single point, 17 runs: from 8 s (10 atoms, 4×4×4 k-mesh, light settings) to 34 s (10 atoms, 4×4×4 k-mesh, spin-polarised) on 4 vCPUs (Intel Xeon), summing to 6.0 min.", "r²SCAN+U single point, 4 runs (spin-polarised): from 13 s (20 atoms, 64 k-points, light settings) to 32 s (20 atoms, 350 k-points) on 16 vCPUs (AMD EPYC), summing to 80 s.", "r²SCAN+U search for the lowest filling of the orbitals, 3 runs (spin-polarised, light settings): from 19 s (20 atoms, 15 k-points) to 4.2 min (10 atoms, 3×3×3 k-mesh) on 4 vCPUs (Intel Xeon), summing to 8.6 min.", "r²SCAN+U single point, 2 runs (10 atoms, 4×4×4 k-mesh, spin-polarised): 22 s each on 4 vCPUs (Intel Xeon).", "r²SCAN+U relaxation, 2 runs (10 atoms, 4×4×4 k-mesh, spin-polarised): 11 s (2 steps) and 17 s (6 steps) on 4 vCPUs (Intel Xeon).", "r²SCAN+U relaxation, 8 runs (spin-polarised): from 8 s (10 atoms, 7×7×7 k-mesh, 2 steps) to 46 s (10 atoms, 9×9×9 k-mesh, 5 steps) on 16 vCPUs, summing to 3.2 min.", "r²SCAN+U single point with band energies, 2 runs (20 atoms, 200 k-points, spin-polarised): 14 s (bands at 11 k-points) and 30 s (bands at 90 k-points) on 16 vCPUs (AMD EPYC).", "Together these used 2.5 vCPU-hours."]}}